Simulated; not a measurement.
{"formula": "Mg4Co7P6", "space_group": "Im-3m", "property": "electric field gradients and quadrupole couplings", "method": {"name": "r²SCAN", "program": "dft", "known_error": "In our tests on 74 crystals, 83 quadrupole couplings of various elements lay typically 10% from the measured ones, and within 25% four times in five, though small ones can be far off."}, "notes": ["The gradients are for atoms at rest. Vzz is the tensor's principal value of largest size. A coupling is the size of eQVzz/h, for the isotope's tabulated quadrupole moment Q (Stone, IAEA, INDC(NDS)-0833, 2021). A site's number counts its element's sites in the structure's order.", "The remaining notes are on the crystal's structure and ground state.", "r²SCAN puts the magnetic metals Cr, Fe and Co too low in energy beside many of their compounds, so one that has been made can seem unstable, most of all where that element is among its competing phases."], "caution": "Some of these results are doubtful; see the notes after them.", "structure": {"cell": {"a": 7.424}, "sites": [["Mg", "8c", 0.25, 0.25, 0.25], ["Co", "2a", 0, 0, 0], ["Co", "12d", 0.25, 0, 0.5], ["P", "12e", 0.3232, 0, 0]], "relaxed_in": "r²SCAN", "starting_structure": "a guess, made by putting other elements into another crystal's structure, and relaxing or resizing it with learned potentials"}, "values": {"sites": {"Mg": {"Vzz_1e21_V_per_m2": 2.79, "asymmetry": 0.0, "isotope": "25Mg", "quadrupole_coupling_size_MHz": 13.4, "highest_NQR_line_MHz": 4.02}, "Co1": {"Vzz_1e21_V_per_m2": 0.0}, "Co2": {"Vzz_1e21_V_per_m2": 5.39, "asymmetry": 0.0, "Vzz_axis": "along ⟨100⟩", "isotope": "59Co", "quadrupole_coupling_size_MHz": 54.7, "highest_NQR_line_MHz": 11.7}, "P": {"Vzz_1e21_V_per_m2": 0.26, "asymmetry": 0.0}}}, "ground_state": {"method": "r²SCAN", "program": "dft", "energy_above_hull_meV_per_atom": 69, "magnetic_order": "none"}, "notes_on_the_results": {"notes": ["By Löwdin's projections, Co2's d orbitals hold 8.11 electrons, and dxy + dx²−y² − (dxz + dyz)/2 − dz² is +0.33, with z along the axis of Vzz. These counts move charge from anions to cations, so they compare only between sites with like neighbours, and to about 0.03 electron. A positive imbalance makes Vzz more positive, but uneven p orbitals, which aren't counted, often outweigh it.", "At Mg and P, a coarser mesh of k-points may change the gradient by up to a quarter, or by 0.04 × 10²¹ V/m² where it is small."]}, "run_times": {"this_property": ["r²SCAN single point with electric field gradients (17 atoms, 10×10×10 k-mesh): 8 s on 16 vCPUs (AMD EPYC).", "r²SCAN single point with electric field gradients (17 atoms, 8×8×8 k-mesh): 13 s on 4 vCPUs (AMD EPYC).", "r²SCAN single point (17 atoms, 8×8×8 k-mesh): 28 s on 4 vCPUs (Intel Xeon).", "Together these used 4.9 vCPU-minutes."]}}